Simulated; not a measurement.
{"material": "amorphous SiO₂/largely crystalline HfO₂ with an oxide layer of Mg, at 3.6×10¹⁴ cations/cm²", "family": "thinner and thicker dipole layers between amorphous silica and largely crystalline hafnia", "design": {"dopant": "Mg", "codopant": null, "share": 50, "cations": 4}, "added_cations_1e14_per_cm2": {"Mg": 3.63}, "method": "Learned potentials made this structure. NEP89 quenched the two films, and PET-MAD relaxed them, and then, with every mass set to 25 u, melted the middle of the stack at 5000 K, held it at 3200 K for 4.5 ps, cooled it to 1400 K in 9 ps and then to 100 K, and relaxed it. r²SCAN at 500 eV (PAW, Γ point, dipole correction) then relaxed it for up to 12 steps, towards 0.12 eV/Å. Atoms tagged 0 stayed where the potentials put them, and those tagged 2 moved as one body. The undoped stacks' and crystalline oxides' values were calculated beforehand in the DFT code, with the same PAW files. A threshold shift is the vacuum step of a blank, which is the same stack with a layer of HfO₂, less this stack's. The blank's layer has as many cations as this one. What HSE06 adds to the blank is taken from a blank with eight. No cell was tested for whether bonds still join the silica to the hafnia.", "check_against_measurements": "At this dose the method failed its check. With La, Al and Y, mean shifts from the blank were 0.165 V off, where predicting no shift gives 0.166, though the three came out in the measured order. From the stack with no layer, which wasn't the check's zero, they were 0.05 V off. The measured values were interpolated or scaled from other doses, and the other elements and quantities are unchecked at this one. Measured with Mg alone, in other stacks: −0.2 V (Ritzenthaler et al., ICICDT 2015) and −0.5 V (Sato et al., VLSI Symposium 2008), both at unknown doses.", "limits": "There is no silicon channel, gate metal or fixed charge, and the layer was put at the interface by hand. The potentials have no explicit long-range electrostatics. PET-MAD's energies favour large dipoles more than r²SCAN's do, so it probably exaggerates differences between layers. The slab's free faces can set its gap. The melt's height is fixed by an assumed volume for each oxide, which the added thickness mostly repeats.", "note": "This is one small glass. Its step scatters from glass to glass by 0.6 to 1.2 V, depending on the layer, so only the mean of many is a prediction. A state's shares are as the DFT code divides it among the atoms, and another division would give other shares.", "zero_of_the_shifts": "The blank only adds HfO₂ to HfO₂, which should shift nothing, yet its vacuum step lies 0.21 ± 0.05 V from that of the stack with no layer, for an unknown cause. So the zero of these shifts is unsure by about that much, and those from the blank were mostly more negative than the measured ones.", "threshold_shift_of_all_cells_V": {"mean": -0.235, "standard_error": 0.078, "cells": 127, "mean_from_the_stack_with_no_layer": -0.021}, "r2SCAN": {"vacuum_step_hafnia_less_silica_eV": -1.046, "slab_gap_eV": 4.395, "highest_filled_state_shares": {"O": 0.95, "Si": 0.0, "Hf": 0.04, "Mg": 0.01}, "lowest_empty_state_shares": {"O": 0.41, "Si": 0.01, "Hf": 0.57, "Mg": 0.0}, "threshold_shift_V": 0.127, "largest_force_left_eV_per_angstrom": 0.065, "dopants": {"Mg": {"effective_coordination_number": 4.24, "oxygen_bond_angstrom": 2.012, "share_of_its_oxygens_on_Si": 0.25, "share_of_its_oxygens_on_Hf": 0.75}}, "Si_O_Si_bridges": 45, "oxygens_on_one_Si": 6, "O_O_bonds": 0}, "structure_from_the_learned_potentials": {"cell_angstrom": [10.5, 10.5, 27.0], "elements": "O Si O Si O O O O O O Si O Si O O O O Si O Si O O O Si O O Si O O O O Si Si Si O O Si O Si O O O O O O O Si Si Si O Si O Si Si O Si O O O O Si O Si Si O O O O O O Si O O Hf O O Hf Hf Hf Hf O Hf O O Hf O Hf Hf Hf Hf O Hf O O O Hf O O Hf Hf O O O O O O O O O O O Hf Hf O O O O O Hf O Hf Hf O Hf Hf O O O Hf O O O O O O O Hf O O O O O O O O O Mg Mg O Mg Mg O", "tags": "01110011101001001010010001100110000011100011000111010000011110111111101121121222211212222111122112211222212212121121222121121112222112111112121111111111", "positions_angstrom": [[3.092, 1.121, 7.439], [9.533, 7.409, 11.672], [5.045, 6.057, 9.939], [7.055, 8.8, 10.995], [2.183, 6.984, 5.648], [3.866, 6.94, 7.688], [1.8, 2.487, 9.159], [10.452, 7.253, 10.318], [2.423, 0.983, 11.541], [9.058, 6.115, 8.357], [1.605, 10.191, 10.971], [5.565, 9.463, 7.281], [1.804, 0.98, 8.404], [0.302, 4.683, 9.514], [3.583, 2.873, 5.625], [0.832, 9.074, 6.286], [9.595, 2.182, 10.219], [8.568, 6.41, 6.847], [1.862, 10.218, 9.381], [7.041, 9.083, 7.842], [3.903, 4.361, 7.922], [10.405, 7.434, 12.963], [1.005, 6.893, 7.959], [4.42, 4.039, 6.408], [9.868, 6.897, 5.957], [6.058, 7.721, 11.643], [6.815, 1.194, 11.525], [9.535, 0.22, 5.278], [8.294, 2.97, 7.908], [0.052, 0.003, 11.32], [6.364, 10.167, 11.462], [8.001, 0.454, 5.811], [0.483, 0.132, 6.013], [3.167, 1.306, 5.834], [6.786, 10.088, 5.073], [8.024, 4.979, 6.224], [1.72, 3.968, 9.865], [6.188, 5.094, 12.159], [7.799, 4.787, 11.875], [7.524, 7.674, 7.088], [7.779, 2.079, 5.632], [0.487, 0.898, 7.46], [7.045, 8.783, 9.391], [7.921, 6.47, 16.263], [7.997, 10.326, 7.34], [5.934, 3.531, 6.614], [3.774, 6.914, 6.044], [8.212, 2.805, 9.543], [4.604, 1.262, 13.517], [2.196, 8.861, 11.605], [7.532, 3.424, 6.556], [4.003, 6.608, 12.51], [3.947, 5.738, 8.795], [5.308, 9.598, 5.684], [4.627, 8.132, 5.332], [0.841, 7.464, 6.435], [4.285, 0.281, 5.266], [7.033, 1.75, 10.011], [8.449, 6.225, 11.621], [8.562, 8.723, 11.518], [9.77, 1.386, 11.627], [4.343, 5.45, 5.58], [10.496, 6.238, 9.073], [5.29, 6.296, 11.55], [7.852, 4.129, 10.368], [2.001, 3.645, 11.46], [3.212, 2.361, 13.504], [2.659, 5.296, 9.694], [8.298, 1.233, 12.28], [1.712, 0.873, 5.201], [2.013, 2.307, 12.336], [8.526, 3.991, 13.035], [3.703, 3.086, 19.92], [6.552, 1.071, 16.478], [2.458, 4.779, 18.273], [8.904, 8.332, 21.875], [1.333, 8.58, 16.456], [10.2, 3.081, 21.503], [2.289, 8.334, 20.402], [4.952, 3.082, 21.505], [6.424, 10.082, 20.113], [6.477, 4.984, 16.702], [5.092, 4.819, 18.254], [8.953, 6.581, 19.917], [9.149, 10.053, 17.778], [8.903, 1.334, 21.875], [10.2, 6.581, 21.503], [10.202, 10.08, 21.504], [7.537, 1.332, 20.399], [1.172, 4.741, 16.525], [2.869, 5.849, 16.051], [3.924, 3.214, 17.736], [5.42, 6.826, 16.667], [8.952, 10.08, 19.918], [3.654, 8.334, 21.878], [3.338, 8.431, 13.098], [0.114, 10.173, 16.182], [3.654, 4.838, 21.879], [2.288, 4.835, 20.403], [3.827, 6.398, 17.724], [10.344, 2.947, 16.039], [0.845, 4.832, 21.925], [3.654, 1.335, 21.878], [8.904, 4.833, 21.876], [1.175, 6.584, 20.114], [1.196, 4.615, 14.401], [8.954, 3.082, 19.917], [6.097, 8.331, 21.923], [0.364, 2.125, 12.74], [6.426, 3.081, 20.114], [4.124, 10.226, 13.343], [4.952, 10.081, 21.504], [1.184, 1.377, 16.706], [0.328, 6.678, 16.177], [6.096, 1.331, 21.926], [7.894, 10.09, 16.198], [1.175, 3.082, 20.116], [1.175, 10.084, 20.115], [7.538, 4.832, 20.4], [7.774, 1.263, 18.254], [2.287, 1.333, 20.403], [9.229, 6.64, 17.753], [10.41, 8.381, 17.965], [7.537, 8.332, 20.4], [3.882, 10.277, 17.814], [10.205, 4.789, 17.902], [2.515, 1.418, 18.295], [3.703, 10.083, 19.919], [4.951, 6.581, 21.503], [6.424, 6.581, 20.112], [3.704, 6.584, 19.919], [5.403, 1.378, 14.88], [7.874, 8.325, 18.273], [0.846, 8.332, 21.927], [4.892, 3.915, 15.941], [2.58, 10.322, 16.303], [8.989, 3.052, 17.763], [2.439, 3.02, 16.272], [10.278, 1.368, 18.095], [0.846, 1.331, 21.927], [2.12, 8.097, 14.58], [6.096, 4.83, 21.925], [5.03, 1.537, 17.788], [2.807, 8.297, 18.001], [5.576, 1.868, 12.335], [5.462, 9.715, 16.87], [6.783, 8.271, 16.61], [10.038, 3.52, 14.075], [7.483, 3.049, 16.387], [3.311, 4.131, 14.769], [0.881, 6.538, 14.219], [7.766, 4.817, 18.294]]}, "structure_after_r2SCAN": {"cell_angstrom": [10.5, 10.5, 27.0], "elements": "O Si O Si O O O O O O Si O Si O O O O Si O Si O O O Si O O Si O O O O Si Si Si O O Si O Si O O O O O O O Si Si Si O Si O Si Si O Si O O O O Si O Si Si O O O O O O Si O O Hf O O Hf Hf Hf Hf O Hf O O Hf O Hf Hf Hf Hf O Hf O O O Hf O O Hf Hf O O O O O O O O O O O Hf Hf O O O O O Hf O Hf Hf O Hf Hf O O O Hf O O O O O O O Hf O O O O O O O O O Mg Mg O Mg Mg O", "tags": "01110011101001001010010001100110000011100011000111010000011110111111101121121222211212222111122112211222212212121121222121121112222112111112121111111111", "positions_angstrom": [[3.092, 1.121, 7.439], [9.509, 7.385, 11.646], [5.064, 6.047, 9.913], [7.034, 8.777, 10.992], [2.183, 6.984, 5.648], [3.866, 6.94, 7.688], [1.795, 2.487, 9.145], [10.452, 7.265, 10.308], [2.382, 0.967, 11.481], [9.058, 6.115, 8.357], [1.577, 10.162, 10.929], [5.565, 9.463, 7.281], [1.804, 0.98, 8.404], [0.304, 4.689, 9.502], [3.583, 2.873, 5.625], [0.832, 9.074, 6.286], [9.591, 2.176, 10.201], [8.568, 6.41, 6.847], [1.863, 10.189, 9.344], [7.041, 9.083, 7.842], [3.903, 4.361, 7.922], [10.346, 7.383, 12.956], [1.005, 6.893, 7.959], [4.42, 4.039, 6.408], [9.868, 6.897, 5.957], [6.025, 7.71, 11.642], [6.8, 1.166, 11.478], [9.535, 0.22, 5.278], [8.294, 2.97, 7.908], [0.02, -0.038, 11.263], [6.347, 10.141, 11.457], [8.001, 0.454, 5.811], [0.483, 0.132, 6.013], [3.167, 1.306, 5.834], [6.786, 10.088, 5.073], [8.024, 4.979, 6.224], [1.713, 3.966, 9.854], [6.181, 5.088, 12.137], [7.776, 4.769, 11.815], [7.524, 7.674, 7.088], [7.779, 2.079, 5.632], [0.487, 0.898, 7.46], [7.036, 8.771, 9.388], [7.859, 6.398, 16.146], [7.997, 10.326, 7.34], [5.934, 3.531, 6.614], [3.774, 6.914, 6.044], [8.2, 2.772, 9.525], [4.574, 1.249, 13.422], [2.16, 8.838, 11.585], [7.532, 3.424, 6.556], [3.968, 6.565, 12.458], [3.947, 5.738, 8.795], [5.308, 9.598, 5.684], [4.627, 8.132, 5.332], [0.841, 7.464, 6.435], [4.285, 0.281, 5.266], [7.041, 1.685, 9.957], [8.439, 6.192, 11.519], [8.535, 8.694, 11.519], [9.752, 1.347, 11.591], [4.343, 5.45, 5.58], [10.496, 6.243, 9.069], [5.277, 6.277, 11.526], [7.783, 4.09, 10.324], [1.962, 3.63, 11.444], [3.19, 2.325, 13.432], [2.666, 5.291, 9.699], [8.278, 1.202, 12.238], [1.712, 0.873, 5.201], [1.978, 2.279, 12.293], [8.51, 3.961, 12.953], [3.623, 3.024, 19.806], [6.484, 1.016, 16.388], [2.378, 4.723, 18.16], [8.823, 8.27, 21.761], [1.259, 8.531, 16.354], [10.12, 3.019, 21.389], [2.209, 8.272, 20.288], [4.872, 3.02, 21.39], [6.344, 10.02, 19.998], [6.397, 4.924, 16.606], [5.015, 4.761, 18.154], [8.872, 6.519, 19.803], [9.072, 9.992, 17.661], [8.823, 1.272, 21.76], [10.12, 6.519, 21.388], [10.121, 10.019, 21.39], [7.457, 1.27, 20.285], [1.1, 4.683, 16.442], [2.803, 5.79, 15.946], [3.844, 3.151, 17.632], [5.343, 6.771, 16.551], [8.872, 10.018, 19.803], [3.574, 8.273, 21.764], [3.338, 8.407, 13.042], [0.032, 10.114, 16.074], [3.574, 4.776, 21.765], [2.208, 4.773, 20.289], [3.759, 6.344, 17.612], [10.268, 2.904, 15.949], [0.764, 4.77, 21.811], [3.574, 1.273, 21.763], [8.823, 4.771, 21.761], [1.095, 6.522, 20.0], [1.158, 4.543, 14.306], [8.874, 3.02, 19.802], [6.017, 8.269, 21.809], [0.341, 2.069, 12.708], [6.345, 3.019, 20.0], [4.086, 10.216, 13.255], [4.871, 10.019, 21.39], [1.103, 1.319, 16.601], [0.269, 6.613, 16.08], [6.016, 1.269, 21.811], [7.82, 10.036, 16.087], [1.094, 3.02, 20.001], [1.095, 10.022, 20.001], [7.458, 4.77, 20.285], [7.695, 1.198, 18.144], [2.207, 1.271, 20.289], [9.153, 6.58, 17.638], [10.343, 8.325, 17.856], [7.457, 8.27, 20.286], [3.804, 10.216, 17.696], [10.128, 4.731, 17.809], [2.432, 1.356, 18.181], [3.623, 10.021, 19.805], [4.871, 6.519, 21.389], [6.344, 6.519, 19.998], [3.623, 6.523, 19.805], [5.383, 1.367, 14.774], [7.798, 8.262, 18.151], [0.765, 8.27, 21.813], [4.815, 3.859, 15.851], [2.501, 10.271, 16.192], [8.915, 2.999, 17.656], [2.363, 2.958, 16.17], [10.197, 1.312, 17.985], [0.765, 1.269, 21.813], [2.115, 8.052, 14.496], [6.016, 4.769, 21.811], [4.944, 1.471, 17.674], [2.733, 8.236, 17.881], [5.54, 1.859, 12.237], [5.378, 9.653, 16.748], [6.713, 8.212, 16.485], [9.995, 3.478, 14.006], [7.41, 2.989, 16.293], [3.25, 4.094, 14.688], [0.905, 6.473, 14.136], [7.691, 4.765, 18.184]]}, "run_times": ["melt and quench of 2 cells with the learned potential PET-MAD, 64 runs (152 atoms): 2,771 to 5,399 s each on 4 vCPUs (AMD EPYC, Intel Xeon).", "r²SCAN relaxation, 128 runs (152 atoms): 72 to 537 s each on 16 vCPUs (AMD EPYC, Intel Xeon).", "HSE06 single point, 4 runs (152 atoms): 340 to 747 s each on 16 vCPUs (AMD EPYC, Intel Xeon)."]}